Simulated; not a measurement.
{"formula": "K3MnRh3S8", "space_group": "R-3m", "property": "magnetic ground state among collinear orders", "method": {"name": "r²SCAN", "program": "dft", "known_error": "On insulators without a U in our tests, it told rightly whether a magnet has a net moment or is an antiferromagnet in 124 of 135, missed measured ordered moments by 0.4 μB on average, and gave an order to 9 of 22 that really have none. Its competing phases and elements may have used any of our builds. Put on one zero, their energies agreed within 0.13 meV per atom in nine of ten, but about one magnetic run in fifty ended in another state."}, "notes": ["The moments are spins alone, and a site's is that within a sphere whose radius is about 0.4 of its atom's shortest bond.", "A label such as S2 counts that element's sites, in the structure's order."], "caution": "Some of these results are doubtful; see the notes after them.", "values": {"magnetic_order": "antiferromagnetic", "kind_of_order_is_decided_in_this_method": true, "net_moment_μB_per_formula_unit": 0.0, "site_moments_μB": {"Mn": [3.18, -3.18], "S2": [0.06, -0.06]}, "list_of_orders": [{"order": "the ground state's order (spins opposed in 2/3 of the Mn–Mn pairs at 7.17 Å and 2/3 at 8.22 Å)", "energy_meV_per_magnetic_atom": -12.2}, {"order": "spins opposed in 2/3 of the Mn–Mn pairs at 7.17 Å and 1/3 at 8.22 Å", "energy_meV_per_magnetic_atom": -12.1}, {"order": "spins opposed in none of the Mn–Mn pairs at 7.17 Å and all at 8.22 Å", "energy_meV_per_magnetic_atom": -0.5}, {"order": "parallel spins", "energy_meV_per_magnetic_atom": 0}]}, "structure": {"cell": {"a": 7.171, "c": 21.316}, "sites": [["K", "9d", 0.5, 0, 0.5], ["Mn", "3a", 0, 0, 0], ["Rh", "9e", 0.5, 0, 0], ["S", "6c", 0, 0, 0.2773], ["S", "18h", 0.1668, 0.8332, 0.0568]], "relaxed_in": "r²SCAN", "starting_structure": "a calculated one from the Alexandria database"}, "ground_state": {"method": "r²SCAN", "program": "dft", "energy_above_hull_meV_per_atom": 9}, "notes_on_the_results": {"notes": ["By their coarse meshes of k-points, the list's energies can be several meV off.", "Spins are opposed in 2/3 of the Mn–Mn pairs at 7.17 Å and in 2/3 at 8.22 Å. The spins form alternating (012) layers, 5.4 Å apart. With its spins parallel, the net moment is 3.00 μB per formula unit, which counts the spin outside the spheres too.", "This is the lowest state found from four collinear starts. The list's distances and energies, per Mn, are from rougher runs with fewer k-points, on the structure relaxed from parallel spins. With the full k-points, and relaxed only where that promised a gain, this state lies 12.0 meV per Mn below parallel spins. Relaxing this order promised next to no gain, so its structure is the one to which the parallel start relaxed.", "By our own fit to the orders' energies, the Mn–Mn pairs at 7.17 Å favour opposed spins, yet this order has 1/3 of them parallel. So a non-collinear order, which this search leaves out, is likely to be lower.", "Without a U, the gap in r²SCAN of a compound with moments on an open d shell can be several times too narrow."]}}